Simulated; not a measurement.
{"formula": "Sr4GeSi", "space_group": "R-3m", "property": "relaxed structure and formation energy", "method": {"name": "r²SCAN", "program": "dft", "known_error": "On alloys and other crystals with few anions or none in our tests, it missed measured formation enthalpies by 0.05 eV per atom and volumes by 1.5% on average. Its competing phases and elements may have used any of our builds. Put on one zero, their energies agreed within 0.13 meV per atom in nine of ten, but about one magnetic run in fifty ended in another state."}, "notes": ["A learned potential took the relaxation's first steps, and DFT finished it. No distortion of lower symmetry was looked for, except any that an order of spins or orbitals brings, so the crystal may be unstable against one.", "The hull is built from a list of measured and predicted phases of these elements, in the same method. Most of those were relaxed by a learned potential and then loosely by DFT, which in a few left the potential's cell as it was.", "A label such as Sr1 counts that element's sites, in the structure's order.", "The formation energy is relative to fcc Sr (ferromagnetic in r²SCAN, unlike the real metal; the moments lower that metal by about 8 meV per Sr atom), diamond Ge and diamond Si.", "Our list of phases has no other structure of this formula, so none was compared."], "caution": "Some of these results are doubtful; see the notes after them.", "values": {"formation_energy_eV_per_atom": -0.55, "energy_above_hull_meV_per_atom": 7, "cohesive_energy_eV_per_atom": 3.17, "band_gap_eV": 0.54, "gap_is_direct": true, "least_direct_gap_eV": 0.54, "density_g_per_cm3": 3.36, "volume_Å3_per_atom": 37.12, "magnetic_order": "none", "dimensions_of_bonding": 3, "is_polar": false, "nearest_neighbours_Å": {"Sr–Si": 3.3, "Sr–Ge": 3.31}, "neighbours": {"Sr1": "3 Si at 3.31 Å, 1 Ge at 3.31 Å and 6 Sr (3 at 3.81 and 3 at 3.82 Å)", "Sr2": "1 Si at 3.30 Å, 3 Ge at 3.31 Å and 6 Sr at 3.82 Å", "Ge": "8 Sr at 3.31 Å [cube]", "Si": "8 Sr (2 at 3.30 and 6 at 3.31 Å) [cube]"}, "lowest_mixture_of_other_formulas": [{"formula": "Sr2Ge", "space_group": "Pnma", "share_of_atoms": 0.5, "formation_energy_eV_per_atom": -0.649, "structure_is_from": "the Materials Project"}, {"formula": "Sr2Si", "space_group": "Pnma", "share_of_atoms": 0.5, "formation_energy_eV_per_atom": -0.463, "structure_is_from": "the Materials Project"}], "energy_above_that_mixture_meV_per_atom": 7}, "structure": {"cell": {"a": 5.401, "c": 26.456}, "sites": [["Sr", "6c", 0, 0, 0.1251], ["Sr", "6c", 0, 0, 0.3751], ["Ge", "3a", 0, 0, 0], ["Si", "3b", 0, 0, 0.5]], "relaxed_in": "r²SCAN", "before_relaxation": {"source": "a guess, made by putting other elements into another crystal's structure, and relaxing or resizing it with learned potentials", "space_group": "R-3m", "cell": {"a": 5.378, "c": 26.361}, "sites": [["Sr", "6c", 0, 0, 0.1252], ["Sr", "6c", 0, 0, 0.3752], ["Ge", "3a", 0, 0, 0], ["Si", "3b", 0, 0, 0.5]]}}, "notes_on_the_results": {"notes": ["With a gap as narrow as this crystal's, r²SCAN can put the wrong valley lowest, as it does in Ge.", "The relaxed crystal is itself among the listed phases, one built by analogy with a form of Mg₄GeSi.", "No moments survive from a start with parallel spins.", "The band gap is direct, at the zone-boundary point k = (0, 0.5, 1). Here k is in the reciprocal axes of the conventional cell.", "At its size, the gap in r²SCAN is typically 20 to 40% too narrow, by our tests, and can be under half the real one."]}, "run_times": {"relaxation_and_ground_state": ["The learned potential PET-MAD, first guess at the structure, which DFT may not use (6 atoms): 12 s on 4 vCPUs (AMD EPYC).", "r²SCAN single point (6 atoms, 49 k-points, spin-polarised): 6 s on 4 vCPUs (AMD EPYC).", "r²SCAN relaxation, 2 runs (6 atoms): 7 s (196 k-points, 2 steps) and 14 s (108 k-points, 5 steps) on 4 vCPUs (AMD EPYC).", "r²SCAN single point with band energies, 2 runs (6 atoms, 108 k-points): 5 s (bands at 5 k-points) and 14 s (bands at 69 k-points) on 4 vCPUs (AMD EPYC).", "Together these used 3.9 vCPU-minutes."]}}